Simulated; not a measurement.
{"formula": "Mg3Bi", "space_group": "I4/mmm", "property": "optical response and colour of a metal", "method": {"name": "r²SCAN", "program": "dft", "known_error": "In our tests on 21 metals, its reflectance near 633 nm missed the measured one by 4 percentage points in the median, but by 19 to 28 in copper, TiN and AuAl₂, and in an earlier test by 38 in VN."}, "notes": ["The spectrum is that of independent particles, without local fields or spin–orbit coupling. The free electrons' damping isn't calculated, but taken as 0.1 eV. The transitions between bands are smeared by 0.1 eV, and their lifetimes, which would smooth peaks and dips, are left out.", "A reflectance is a flat surface's at normal incidence, and the colour is that of its mirror reflection in daylight. They and ε are means over polarisations. The film is free-standing and has that mean ε, and the sunlight is AM1.5G. The sphere is far smaller than the wavelength, and a value for a range is a mean over photon energy. The dip is the lowest clear local minimum from 390 to 750 nm, and its place is only rough.", "The lowest plasmon is taken as the first energy at which ε₁ rises through zero with an ε₂ under 2, or under 5 if that zero is sharp. The strongest peak of energy loss can lie far higher. Over 8 eV ε₁ often grazes zero, so the plasmon can be many eV wide, and another zero could have counted. Its energy hasn't been tested against measurement."], "caution": "The crystal's structure or ground state is in some doubt; see the notes after the results.", "values": {"unscreened_plasma_energy_of_free_electrons_eV": 7.08, "least_unscreened_plasma_energy_over_polarisations_eV": 6.57, "polarisation_of_plasmon_and_onset": "along c", "lowest_plasmon_eV": 12.21, "interband_onset_eV": null, "reflectance_percent": {"450 nm": 66, "550 nm": 73, "633 nm": 70, "650 nm": 70}, "permittivity_at_633_nm": {"ε1": -13, "ε2": 25}, "dip_in_reflectance": {"wavelength_nm": 420, "reflectance_percent": 63}, "interband_ε2": {"0.5 eV": 36, "0.75 eV": 38, "1 eV": 34, "1.25 eV": 29, "1.5 eV": 27, "2 eV": 24, "3 eV": 15, "5 eV": 2.6}, "plasmonic_quality_−ε1/ε2_at_633_nm": 0.52, "colour_CIELAB": {"L*": 88, "a*": -4, "b*": 4, "C*": 6}, "sunlight_absorbed_by_an_opaque_piece_percent": 27, "daylight_through_a_10_nm_film_percent": 18, "width_of_hyperbolic_range_eV": 0.0, "absorption_of_a_small_sphere_in_water_um2_per_um3": {"400 to 700 nm": 12, "700 to 1350 nm": 3.9}, "mean_interband_ε2_from_800_to_2500_nm": 33}, "structure": {"cell": {"a": 4.446, "c": 9.752}, "sites": [["Mg", "2a", 0, 0, 0], ["Mg", "4d", 0, 0.5, 0.25], ["Bi", "2b", 0, 0, 0.5]], "relaxed_in": "r²SCAN", "starting_structure": "a calculated one from the Alexandria database"}, "ground_state": {"method": "r²SCAN", "program": "dft", "energy_above_hull_meV_per_atom": 116, "magnetic_order": "none"}, "notes_on_the_results": {"notes": ["The free electrons' plasma energy is 7.08 eV (6.6 across c and 8.0 along c). The plasmon is given for light polarised along c, where the crystal conducts best. With the transitions between bands, the lowest plasmon lies at 12.21 eV, where that polarisation's ε₁ rises through zero and ε₂, with the free electrons' part, is 0.27.", "Up to 8 eV, the mean ε₂ of the transitions between bands has a local peak of 39 at 0.7 eV. For light polarised along c, the ε₂ of the transitions between bands is already over 1 at 0.3 eV, the lowest energy that is looked at, so no onset is given. A clear window, in which it stays under 1 just above the plasmon, is looked for only where the plasmon lies under 5 eV.", "At 633 nm, by axis, ε is −5.8 + 30i across c and −27 + 14i along c. Depending on the polarisation, it reflects 64% across c and 84% along c, a contrast of 21 points by the unrounded values.", "The absorption of a small sphere of it in water has no strong, clear peak between 0.5 and 5 eV, but rises to 105 μm² per μm³ by 5 eV. The sphere's plasmon needs ε₁ near −3.5 and a small ε₂.", "The remaining notes are on the crystal's structure and ground state.", "Another structure of this formula, one from the Materials Project in space group Pm-3m, lies 23 meV per atom below the crystal."]}, "run_times": {"this_property": ["r²SCAN single point with independent-particle optics (4 atoms, 600 k-points, 52 bands, k·p interpolation between the k-points): 22 s on 4 vCPUs (AMD EPYC)."]}}